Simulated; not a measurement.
{"formula": "Y2ScP3", "space_group": "P-3m1", "property": "orbital make-up of the electronic states", "method": {"name": "r²SCAN, with Löwdin's projections of the states", "program": "our DFT code", "known_error": "In our tests on 61 crystals, our DFT code and VASP agreed within 0.05 eV on a centre and 1 point on a share nine times in ten, but another choice of orbitals often changes a share by 10 to 60% of itself, and typically moves a centre by 0.1 eV, or by 0.3 for an early metal's d and 0.7 for a metal's p."}, "notes": ["Our DFT code projects the states on free atoms' orbitals, made orthogonal by Löwdin's method, and our own script averages over energy, so counts and shares are approximate.", "A shell's centre is the mean energy of the middle 80% of its filled states, over all its element's atoms, and its marks are the means around their 10% and 90% points. Its count includes its share of the bonds, so a formally empty shell has one too.", "Energies are from the Fermi level, and states are counted down to −17 eV. A shell may have gaps between its marks, so its centre is a mean and needn't be a level. Weight in a distant band can pull a mark far out, and the centre too.", "Densities of states are of both spins, and are converged to about 5%, except beside narrow peaks and in dips. Those at the Fermi level are averaged over about 0.1 eV, so beside a steep edge they take in its tail.", "The rest of the states lies in shells that aren't named, such as most elements' outer s, or in no orbital, as between the atoms. Most metals' empty p shells aren't projected on, so their neighbours' counts and shares take in part of that weight.", "The d shells of Y and Sc are wide enough to take in part of the neighbours' states, so their weight in the filled states and at the Fermi level can be too high."], "structure": {"cell": {"a": 3.937, "c": 9.625}, "sites": [["Y", "2d", "1/3", "2/3", 0.3271], ["Sc", "1a", 0, 0, 0], ["P", "1b", 0, 0, 0.5], ["P", "2d", "1/3", "2/3", 0.8464]], "relaxed_in": "r²SCAN", "starting_structure": "a calculated one from the Open Quantum Materials Database"}, "values": {"filled_shells": {"Y 4d": {"electrons_per_atom": 2.0, "centre_eV": null, "lower_mark_eV": null, "upper_mark_eV": -1.3}, "Sc 3d": {"electrons_per_atom": 1.7, "centre_eV": null, "lower_mark_eV": null, "upper_mark_eV": -1.2}, "P 3p": {"electrons_per_atom": 4.0, "centre_eV": -2.31, "lower_mark_eV": -3.7, "upper_mark_eV": -1.2}}, "states_at_the_fermi_level_per_eV_per_atom": 0.085, "mean_states_per_eV_per_atom_in_ranges_from_the_fermi_level": {"−1.5 to 0 eV": 0.36, "−0.3 to 0 eV": 0.079, "0 to 0.3 eV": 0.084, "0 to 1.5 eV": 0.19}, "shares_at_the_fermi_level_percent": {"P 3p": 45, "Y 4d": 35, "Sc 3d": 17, "the rest": 3}, "states_at_the_fermi_level_per_eV_per_atom_of_its_element": {"Y 4d": 0.088, "Sc 3d": 0.087, "P 3p": 0.077}}, "ground_state": {"method": "r²SCAN", "program": "our DFT code", "energy_above_hull_meV_per_atom": 19, "magnetic_order": "none"}, "notes_on_the_results": {"notes": ["Part of Y 4d lies far down, among the s bands, which pull its lower mark down to −9.2 eV, and can pull its centre too, which comes out at −2.99 eV, so neither is given as a value.", "Part of Sc 3d lies far down, among the s bands, which pull its lower mark down to −7.1 eV, and can pull its centre too, which comes out at −2.35 eV, so neither is given as a value.", "Within 1.5 eV of the Fermi level the density of states, per eV and atom and averaged over about 0.1 eV, is highest (0.95) at the lower end of that range. Within 1.5 eV of the Fermi level it is lowest (0.079) at −0.15 eV."]}, "run_times": {"this_property": ["Our DFT code, r²SCAN single point with density of states (6 atoms, 400 k-points, 2,527-point k-mesh for the density of states): 9 s on 16 vCPUs (AMD EPYC)."]}}